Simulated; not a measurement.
{"subject": "A step of wet etching: the Si–Si bond of SiH(OSiH₃)(SiH₃)–SiH₃, attacked in water by peracetic acid, as an oxidant, with 3 further water molecules", "context": "The cluster is a free molecule that stands for one site of silicon's native oxide, with no lattice to hold it. The etchant is met in mixtures of HF, H₂O₂ and acetic acid. Clusters and etchants are crossed systematically, so this needn't be a workable etch, and one step's rate isn't a film's etch rate.", "cluster_smiles": "[SiH3]O[SiH:1]([SiH3])[SiH3:2]", "etchant_smiles": "[OH:3][O:4]C(C)=O", "numbered_atoms": "1 is the centre, 2 leaves it, and 3 or an atom like it attacks, and parts from 4. Protons on N, O, S and halogens are free to move, so the names are of the starting forms.", "total_charge": 0, "method": {"search": "A learned potential (OrbMol-v2), with a correction for the solvent that we fitted to DFT, searched at random for the complexes, intermediates and saddles, with protons passing directly or by way of the other molecules. It kept only paths on which the named etchant breaks the named bond, though a water may bind the centre too, and which leave the cluster's other bonds whole. So an attack by another of the molecules, on another bond or on a capping group may be faster. Most of that search ran on a quicker network that we taught to copy the potential, which then refined the lowest. All structures are closed shells, so no path by way of radicals, or of the solid's own electrons and holes, was searched.", "structures_and_vibrations": "B3LYP-D4 in PySCF, in a C-PCM continuum of water with SMD's radii (but at least 2 Å for metals), then converged the lowest candidates, followed each saddle downhill to both its ends by relaxations in short steps, and gave the vibrations, by differences of its forces. Its basis is def2-SVP on H to F, and def2-TZVP on heavier atoms without the main groups' f functions, with diffuse functions on N, chalcogens and halogens. Every structure, vibration and energy here is from DFT or beyond. ", "energies": "Final energies are single points by PySCF, in the def2-TZVPD basis with density fitting, in SMD's continuum of water at 25 °C, with SMD18's radii for Br and I and at least 2 Å for each metal. Elements past Kr have def2's scalar-relativistic core potentials, and there is no other relativity, no spin–orbit coupling and no counterpoise correction. The second continuum is C-PCM, with 1.2 times the van der Waals radii (1.32 Å for H, and at least 2.4 Å for metals) and no surface tensions. The values in a vacuum are on the same structures. There most ions with two or more negative charges don't bind their last electrons, which only the basis holds in. CCSD(T) is a composite estimate of its basis limit in a vacuum, with ωB97M-V's solvation energy added: Hartree–Fock in quadruple zeta, MP2's correlation extrapolated from triple and quadruple zeta (both by PySCF), and Psi4's DLPNO-CCSD(T) less its local MP2 in triple zeta, with its normal cut-offs, but for a tight one on pairs and looser ones on triples. The bases are jun-cc-pV(n+d)Z for H, B to F and Al to Cl, cc-pwCVnZ for the d block, and aug-cc-pwCVnZ less its highest diffuse shell for the heavier p block, with core potentials from Cu on. The d block's outer cores and the heavier p block's d shells are correlated, and other cores are frozen. On 14 small reactions of ours, the local approximation was 0.014 eV (0.6% of their mean size) from canonical CCSD(T) on average, and at most 0.04 eV (3%), and bound every complex a little too weakly.", "charges_and_bond_orders": "Charges, Wiberg's bond orders (both in intrinsic atomic orbitals) and frontier levels are ωB97M-V's in SMD. Atoms are numbered by their lines in that point's own structure, and angles are in degrees.", "free_energies": "A free energy adds to each method's energy the zero-point and thermal terms of a rigid rotor and harmonic oscillator, with Grimme's free-rotor entropy for soft modes, at 1 mol/L. Each state is the lowest arrangement that was found for it, with no symmetry number or entropy of conformers, so values are for one bond. Changes of conformer and of hydrogen bonds, the moves of protons away from an intermediate's centre or within the reactants' and products' complexes, and a metal's uptake of water are all taken to be fast.", "barriers_and_rates": "The barrier is the largest rise in free energy along the path, from the separate reactants, their complex, or any intermediate that is reached before that rise's top. B3LYP-D4, with estimated thermal terms, judges which minima off the path are so reached. But where such a minimum seemed deep enough to raise the barrier, and its way in lay within about 30 kJ/mol of that top, ωB97M-V at 25 °C settles it for all methods. Every method's barrier is along the path that is lowest by ωB97M-V, which needn't be its own lowest. Rates are Eyring's, with no tunnelling or recrossing. The continuum is that of pure water at 25 °C at every temperature, which is a rough stand-in for a hot or concentrated bath, and its own entropy is counted in the energy. Bringing molecules together costs a gas's entropy here, so a barrier from the separate reactants probably grows too fast with temperature, by roughly 15 kJ/mol in 100 K, and these rates give no reliable activation energy."}, "known_errors": "These calculations missed their check against measurements, in every method. On 31 measured rates of molecules in water, ωB97M-V's barriers are 13 kJ/mol (17%) off on average, which is over a hundredfold in rate. It orders 49 of 53 clearly different pairs of molecules' rates rightly, but its differences are about as far off as the measured ones are large. Against 19 etch rates of Si, Ge and their compounds, each taken as one site's barrier, it's 27 kJ/mol (30%) off, and orders only 16 of 21 clear pairs rightly, so it doesn't predict selectivities. Its 22 activation energies are 30 kJ/mol (51%) too low on average. No molecule tested an oxidation, fluoride's attack on Si, or any bond of Si or Ge but Si–O, and nothing tested HfO₂, ZrO₂, a low-k film or any III–V compound but AlN. For Si–Si and Si–H bonds, ωB97M-V's barriers are 4 kJ/mol (5%) off on average against five etch rates of silicon, in baths with no oxidant. In our oxidations by peroxides, ωB97M-V is on average 14 kJ/mol (about 12% of the barrier) above CCSD(T) at 100 highest saddles whose O–O is over 1.7 Å, by up to 49, but on average level with it at 292 shorter ones. So a barrier with a long O–O is probably too high, and its choice between two mechanisms with unlike O–O lengths is unreliable. The products' complex is the lowest oxidised form that was found, which may lie further steps beyond the last saddle. In our own tests, three new searches in place of the one, with an earlier and less thorough way of following them up, moved 102 barriers by 4 kJ/mol (6%) on average, 13 of them by over 10, and by at most 26. Converging and vibrating the structures again in a triple-zeta basis on every atom moved 21 smaller cases' barriers by 1.2 kJ/mol (1.4%) on average, and by at most 4. The forces leave out the grid's response. Adding it, on a finer grid, moved 34 structures' free energies by 0.3 kJ/mol on average (0.4% of a typical barrier), and by at most 3.", "separate_reactants": {"about": "The zero of every level is the cluster alone at 1 mol/L, and the etchant together with its waters at 1 mol/L, each in the continuum.", "cluster": {"centre": "Si3", "centre's_charge": 0.69, "centre's_neighbours": [{"atoms": "Si3–Si5", "group": "SiH₃, which leaves", "length_ang": 2.353, "bond_order": 0.96, "charge": 0.36}, {"atoms": "Si3–O2", "group": "O(Si)", "length_ang": 1.66, "bond_order": 0.72, "charge": -1.01, "hydrogen_bonds_accepted": 0, "angle_from_the_leaving_atom": 110}, {"atoms": "Si3–Si4", "group": "SiH₃", "length_ang": 2.354, "bond_order": 0.96, "charge": 0.35, "angle_from_the_leaving_atom": 111}, {"atoms": "Si3–H9", "group": "H", "length_ang": 1.487, "bond_order": 0.92, "charge": -0.14, "angle_from_the_leaving_atom": 110}], "highest_filled_eV": -9.36, "lowest_empty_eV": 0.817}, "etchant_with_its_waters": {"molecules": "C₂H₄O₃ + 3 H₂O", "highest_filled_eV": -11.032}}, "mechanism": "oxidation in several steps", "lowest_path_found": [{"point": "the reactants' complex", "molecules": "Si₄H₁₀O + C₂H₄O₃ + 3 H₂O", "free_energy_at_25_C_kJ_per_mol": {"ωB97M-V": 25.1, "PBE0-D3(BJ)": 25.2, "r²SCAN-D4": 26.4, "LC-ωPBE-D3(BJ)": 24.1, "ωB97M-V in C-PCM": 34.6}, "energy_without_thermal_terms_by_ωB97M-V_kJ_per_mol": -36.5, "centre": "Si3", "centre's_charge": 0.64, "centre's_neighbours": [{"atoms": "Si3–Si5", "group": "SiH₃, which leaves", "length_ang": 2.351, "bond_order": 0.98, "charge": 0.38}, {"atoms": "Si3–O2", "group": "O(Si)", "length_ang": 1.677, "bond_order": 0.7, "charge": -0.99, "hydrogen_bonds_accepted": 1, "angle_from_the_leaving_atom": 111}, {"atoms": "Si3–Si4", "group": "SiH₃", "length_ang": 2.355, "bond_order": 0.97, "charge": 0.36, "angle_from_the_leaving_atom": 111}, {"atoms": "Si3–H17", "group": "H", "length_ang": 1.49, "bond_order": 0.91, "charge": -0.14, "angle_from_the_leaving_atom": 109}]}, {"point": "saddle 1", "what": "Between the two ends of its descents, Si3–O6 forms, H29 moves from O13 to O11 and H32 moves from O6 to O13.", "unstable_mode_per_cm": "389i", "that_mode_mostly_changes": ["O13–H29", "O11–H29"], "free_energy_at_25_C_kJ_per_mol": {"ωB97M-V": 64.6, "PBE0-D3(BJ)": 62.8, "r²SCAN-D4": 53.8, "LC-ωPBE-D3(BJ)": 65.7, "ωB97M-V in C-PCM": 78.0}, "energy_without_thermal_terms_by_ωB97M-V_kJ_per_mol": 7.9, "centre": "Si3", "centre's_charge": 0.7, "centre's_neighbours": [{"atoms": "Si3–Si5", "group": "SiH₃, which leaves", "length_ang": 2.355, "bond_order": 0.95, "charge": 0.34}, {"atoms": "Si3–O2", "group": "O(Si)", "length_ang": 1.753, "bond_order": 0.55, "charge": -1.05, "hydrogen_bonds_accepted": 0, "angle_from_the_leaving_atom": 97}, {"atoms": "Si3–Si4", "group": "SiH₃", "length_ang": 2.366, "bond_order": 0.93, "charge": 0.33, "angle_from_the_leaving_atom": 118}, {"atoms": "Si3–O6", "group": "O(O)", "length_ang": 2.087, "bond_order": 0.3, "charge": -0.51, "hydrogen_bonds_accepted": 1, "angle_from_the_leaving_atom": 87}, {"atoms": "Si3–H17", "group": "H", "length_ang": 1.484, "bond_order": 0.91, "charge": -0.16, "angle_from_the_leaving_atom": 118}], "other_changing_bonds": [{"atoms": "O6–H32", "length_ang": 1.548, "bond_order": 0.18}, {"atoms": "O11–H29", "length_ang": 1.161, "bond_order": 0.47}, {"atoms": "O13–H29", "length_ang": 1.261, "bond_order": 0.37}, {"atoms": "O13–H32", "length_ang": 1.025, "bond_order": 0.66}]}, {"point": "intermediate 1", "what": "an adduct", "molecules": "Si₄C₂H₁₃O₄⁻ + H₃O⁺ + 2 H₂O", "free_energy_at_25_C_kJ_per_mol": {"ωB97M-V": 56.6, "PBE0-D3(BJ)": 57.4, "r²SCAN-D4": 51.7, "LC-ωPBE-D3(BJ)": 59.9, "ωB97M-V in C-PCM": 69.7}, "energy_without_thermal_terms_by_ωB97M-V_kJ_per_mol": 3.5, "centre": "Si3", "centre's_charge": 0.69, "centre's_neighbours": [{"atoms": "Si3–Si5", "group": "SiH₃, which leaves", "length_ang": 2.348, "bond_order": 0.96, "charge": 0.36}, {"atoms": "Si3–O2", "group": "O(Si)", "length_ang": 1.757, "bond_order": 0.54, "charge": -1.04, "hydrogen_bonds_accepted": 0, "angle_from_the_leaving_atom": 93}, {"atoms": "Si3–Si4", "group": "SiH₃", "length_ang": 2.349, "bond_order": 0.96, "charge": 0.35, "angle_from_the_leaving_atom": 120}, {"atoms": "Si3–O6", "group": "O(O)", "length_ang": 2.088, "bond_order": 0.29, "charge": -0.48, "hydrogen_bonds_accepted": 1, "angle_from_the_leaving_atom": 89}, {"atoms": "Si3–H17", "group": "H", "length_ang": 1.492, "bond_order": 0.88, "charge": -0.17, "angle_from_the_leaving_atom": 120}]}, {"point": "saddle 2", "what": "Between the two ends of its descents, Si5–O6 forms, Si3–Si5 breaks and O6–O7 breaks.", "unstable_mode_per_cm": "430i", "that_mode_mostly_changes": ["O6–O7", "Si5–O6"], "free_energy_at_25_C_kJ_per_mol": {"ωB97M-V": 87.6, "PBE0-D3(BJ)": 78.2, "r²SCAN-D4": 50.1, "LC-ωPBE-D3(BJ)": 105.0, "ωB97M-V in C-PCM": 103.4}, "energy_without_thermal_terms_by_ωB97M-V_kJ_per_mol": 28.2, "centre": "Si3", "centre's_charge": 0.84, "centre's_neighbours": [{"atoms": "Si3–Si5", "group": "SiH₃, which leaves", "length_ang": 2.412, "bond_order": 0.78, "charge": 0.35}, {"atoms": "Si3–O2", "group": "O(Si)", "length_ang": 1.732, "bond_order": 0.6, "charge": -0.98, "hydrogen_bonds_accepted": 1, "angle_from_the_leaving_atom": 128}, {"atoms": "Si3–Si4", "group": "SiH₃", "length_ang": 2.351, "bond_order": 0.93, "charge": 0.32, "angle_from_the_leaving_atom": 118}, {"atoms": "Si3–O6", "group": "O(O)", "length_ang": 1.77, "bond_order": 0.52, "charge": -0.56, "hydrogen_bonds_accepted": 0, "angle_from_the_leaving_atom": 75}, {"atoms": "Si3–H17", "group": "H", "length_ang": 1.551, "bond_order": 0.72, "charge": -0.27, "angle_from_the_leaving_atom": 86}], "other_changing_bonds": [{"atoms": "Si5–O6", "length_ang": 2.607, "bond_order": 0.14}, {"atoms": "O6–O7", "length_ang": 1.594, "bond_order": 0.78}]}, {"point": "the products' complex", "molecules": "Si₄H₁₀O₂ + C₂H₄O₂ + 3 H₂O", "free_energy_at_25_C_kJ_per_mol": {"ωB97M-V": -505.9, "PBE0-D3(BJ)": -476.5, "r²SCAN-D4": -487.2, "LC-ωPBE-D3(BJ)": -495.2, "ωB97M-V in C-PCM": -502.2}, "energy_without_thermal_terms_by_ωB97M-V_kJ_per_mol": -573.7, "centre": "Si3", "centre's_charge": 1.22, "centre's_neighbours": [{"atoms": "Si3–Si5", "group": "SiH₃(O), which leaves", "length_ang": 3.114, "bond_order": 0, "charge": 1.02}, {"atoms": "Si3–O2", "group": "O(Si)", "length_ang": 1.631, "bond_order": 0.75, "charge": -1.0, "hydrogen_bonds_accepted": 0}, {"atoms": "Si3–Si4", "group": "SiH₃", "length_ang": 2.351, "bond_order": 0.94, "charge": 0.34}, {"atoms": "Si3–O6", "group": "O(Si)", "length_ang": 1.658, "bond_order": 0.7, "charge": -1.0, "hydrogen_bonds_accepted": 1}, {"atoms": "Si3–H17", "group": "H", "length_ang": 1.487, "bond_order": 0.86, "charge": -0.19}]}], "barrier": {"at_25_C_kJ_per_mol": {"ωB97M-V": 87.6, "PBE0-D3(BJ)": 78.2, "r²SCAN-D4": 53.8, "LC-ωPBE-D3(BJ)": 105.0, "ωB97M-V in C-PCM": 103.4}, "range_over_the_methods_kJ_per_mol": 51.2, "that_range_as_percent_of_ωB97M-V's_barrier": 58, "by_ωB97M-V_it_runs": "from the separate reactants to saddle 2", "its_parts_by_ωB97M-V_kJ_per_mol": {"energy_in_a_vacuum": 72.7, "the_continuum": -44.5, "zero_point_energy": 1.7, "thermal_enthalpy": -1.2, "minus_T_times_entropy": 59.0}, "the_same_rise_by_the_structures'_B3LYP-D4_kJ_per_mol": 83.9}, "rates": [{"celsius": 25, "barrier_by_ωB97M-V_kJ_per_mol": 87.6, "log10_of_the_rate_per_second_with_1_mol_per_L_of_etchant": {"ωB97M-V": -2.6, "PBE0-D3(BJ)": -0.9, "r²SCAN-D4": 3.4, "LC-ωPBE-D3(BJ)": -5.6, "ωB97M-V in C-PCM": -5.3}, "log10_of_the_dilute_rate_constant_from_the_separate_reactants_by_ωB97M-V_L_per_mol_s": -2.6}, {"celsius": 80, "barrier_by_ωB97M-V_kJ_per_mol": 98.6, "log10_of_the_rate_per_second_with_1_mol_per_L_of_etchant": {"ωB97M-V": -1.7, "PBE0-D3(BJ)": -0.3, "r²SCAN-D4": 3.2, "LC-ωPBE-D3(BJ)": -4.3, "ωB97M-V in C-PCM": -4.1}}], "net_reaction": {"about": "That bond's reaction with the neutral reagent, between separate molecules in the continuum with no explicit water, each at 1 mol/L but for water, which is pure. The path's own products may differ from these, as by taking up water. Against eight measured equilibria, ωB97M-V's net reactions are 28 kJ/mol (109%) too favourable for the four in which HF replaces a borate's OH, and 6 (47%) off on average for the rest.", "smiles": "CC(=O)OO + [SiH3]O[SiH]([SiH3])[SiH3] >> CC(=O)O + [SiH3]O[SiH]([SiH3])O[SiH3]", "free_energy_at_25_C_kJ_per_mol": {"ωB97M-V": -531.5, "PBE0-D3(BJ)": -502.1, "r²SCAN-D4": -509.1, "LC-ωPBE-D3(BJ)": -521.2, "CCSD(T)": -537.8, "ωB97M-V in C-PCM": -531.7}, "energy_without_thermal_terms_by_ωB97M-V_kJ_per_mol": -538.3}, "starts_in_the_search": 6933, "series": ["SiH–SiH₃, with SiH₃ or OSiH₃ on the centre, in which what changes is the number of OSiH₃ groups on the centre", "SiH(OSiH₃)(SiH₃)–SiH₃ with each etchant"], "structures_ang": {"the separate cluster": ["Si -1.988 0.115 1.607", "O -0.361 0.259 1.408", "Si 0.910 0.146 0.347", "Si 0.977 -1.999 -0.621", "Si 0.717 1.803 -1.314", "H -2.421 -1.257 1.243", "H -2.692 1.095 0.742", "H -2.300 0.384 3.029", "H 2.152 0.371 1.133", "H 2.162 -2.101 -1.514", "H 1.068 -3.056 0.421", "H -0.248 -2.240 -1.430", "H 0.690 3.165 -0.717", "H -0.537 1.604 -2.089", "H 1.871 1.711 -2.247"], "the reactants' complex": ["Si 1.338 -1.620 0.946", "O 1.204 -0.040 0.440", "Si 1.738 1.446 1.004", "Si 1.471 1.589 3.339", "Si 0.619 3.197 -0.097", "O -1.901 0.302 -2.087", "O -1.948 0.810 -0.752", "C -2.007 -0.155 0.191", "C -2.178 0.445 1.552", "O -1.947 -1.343 -0.055", "O -1.726 -3.033 -2.269", "O 0.747 -2.536 -3.326", "O 0.665 0.016 -2.378", "H 0.972 -2.485 -0.193", "H 0.435 -1.847 2.097", "H 2.738 -1.879 1.361", "H 3.193 1.546 0.697", "H 2.196 2.791 3.829", "H 2.037 0.382 4.000", "H 0.038 1.706 3.711", "H 0.537 2.965 -1.561", "H -0.746 3.394 0.448", "H 1.408 4.435 0.149", "H -0.896 0.202 -2.243", "H -3.227 0.296 1.854", "H -1.949 1.516 1.562", "H -1.536 -0.095 2.261", "H -2.412 -2.833 -2.924", "H -1.833 -2.348 -1.573", "H 1.384 -3.101 -2.863", "H -0.137 -2.791 -2.958", "H 0.941 -0.020 -1.442", "H 0.784 -0.908 -2.720"], "saddle 1": ["Si 3.579 -2.955 0.982", "O 2.473 -1.889 1.525", "Si 1.131 -0.911 0.964", "Si 2.274 0.337 -0.689", "Si -0.226 -2.696 0.245", "O -0.381 0.374 0.319", "O -1.626 -0.016 0.931", "C -2.686 0.095 0.124", "C -3.934 -0.394 0.796", "O -2.634 0.524 -1.018", "O -0.208 3.850 -1.217", "O -0.829 1.799 -2.633", "O -0.254 2.852 0.987", "H 3.302 -4.317 1.513", "H 3.585 -3.035 -0.505", "H 4.938 -2.553 1.429", "H 0.858 -0.315 2.295", "H 2.224 1.808 -0.464", "H 3.713 -0.047 -0.743", "H 1.712 0.094 -2.050", "H -1.188 -2.352 -0.837", "H 0.640 -3.797 -0.272", "H -1.015 -3.285 1.366", "H 0.577 3.022 1.461", "H -4.242 -1.328 0.297", "H -4.731 0.349 0.651", "H -3.779 -0.587 1.864", "H -0.913 4.514 -1.308", "H -0.222 3.421 -0.138", "H -0.448 3.064 -1.832", "H -1.382 1.263 -2.013", "H -0.269 1.850 0.773", "H -0.040 1.260 -2.804"], "intermediate 1": ["Si 4.526 1.840 -0.453", "O 2.919 2.040 -0.266", "Si 1.501 1.005 -0.359", "Si 1.091 1.151 1.950", "Si 0.387 2.443 -1.843", "O -0.065 -0.359 -0.575", "O -1.302 0.203 -0.115", "C -2.368 -0.147 -0.849", "C -3.600 0.562 -0.371", "O -2.323 -0.929 -1.783", "O 0.009 -2.604 0.471", "O -1.237 -2.400 2.753", "O -1.532 -3.609 -1.355", "H 4.868 1.418 -1.839", "H 5.061 0.806 0.476", "H 5.211 3.128 -0.170", "H 2.177 -0.217 -0.886", "H 0.801 2.566 2.323", "H 2.329 0.770 2.690", "H -0.016 0.320 2.495", "H 1.269 2.722 -3.013", "H -0.915 1.963 -2.379", "H 0.136 3.758 -1.184", "H 0.020 -1.614 0.061", "H -3.881 1.301 -1.138", "H -3.436 1.075 0.584", "H -4.418 -0.167 -0.282", "H -0.463 -2.556 1.367", "H -0.591 -3.120 -0.166", "H -1.075 -1.503 3.090", "H -0.895 -2.991 3.443", "H -2.301 -4.119 -1.056", "H -1.889 -2.736 -1.622"], "saddle 2": ["Si 0.233 2.706 1.912", "O 0.000 1.268 1.107", "Si -0.328 -0.250 1.873", "Si 1.546 -1.253 2.877", "Si -2.415 -1.459 1.903", "O -0.372 -1.106 0.324", "O 0.919 -0.907 -0.589", "C 0.782 -1.466 -1.771", "C 2.066 -1.442 -2.560", "O -0.256 -1.974 -2.189", "O -0.945 1.642 -1.292", "O 0.979 1.811 -2.992", "O -2.411 -0.287 -2.063", "H 1.228 2.539 2.996", "H -1.040 3.212 2.480", "H 0.740 3.668 0.905", "H -0.837 0.462 3.153", "H 2.580 -0.242 3.246", "H 2.229 -2.286 2.047", "H 1.133 -1.913 4.150", "H -2.580 -1.910 3.318", "H -2.695 -2.637 1.038", "H -3.496 -0.462 1.643", "H -1.762 -1.029 -2.030", "H 1.836 -1.231 -3.614", "H 2.517 -2.445 -2.495", "H 2.778 -0.706 -2.166", "H -1.567 0.866 -1.580", "H -0.558 1.431 -0.380", "H -0.171 1.705 -1.957", "H 1.160 2.733 -3.237", "H -3.106 -0.516 -1.426", "H 1.816 1.476 -2.633"], "the products' complex": ["Si 0.466 -2.638 2.142", "O -0.453 -1.476 1.426", "Si -1.428 -0.171 1.510", "Si -3.017 -0.222 -0.222", "Si -0.570 2.822 1.596", "O -0.469 1.177 1.402", "O -0.177 -0.463 -1.614", "C 0.470 -1.506 -1.521", "C -0.011 -2.812 -2.080", "O 1.626 -1.581 -0.895", "O 2.780 2.611 -1.030", "O 0.234 2.239 -1.896", "O 2.212 0.466 0.561", "H -0.098 -2.960 3.476", "H 1.857 -2.158 2.300", "H 0.441 -3.846 1.287", "H -2.066 -0.144 2.853", "H -4.369 -0.061 0.383", "H -2.818 0.890 -1.184", "H -2.991 -1.522 -0.937", "H -1.617 3.370 0.703", "H -0.914 3.127 3.005", "H 0.752 3.389 1.259", "H 1.341 0.708 0.931", "H 0.828 -3.414 -2.454", "H -0.756 -2.644 -2.867", "H -0.486 -3.373 -1.258", "H 2.488 1.256 0.031", "H 1.861 2.582 -1.401", "H 2.821 3.435 -0.521", "H 0.085 2.365 -2.845", "H 1.856 -0.718 -0.392", "H 0.123 1.272 -1.748"]}, "run_times": ["search by a learned potential (OrbMol-v2) plus a model of solvation (33 atoms): 682 s on 32 vCPUs (AMD EPYC).", "convergence of saddles, with the descents to their ends, by B3LYP-D4 in C-PCM water, in PySCF, 3 runs (33 atoms): 1,149 to 2,361 s each on 16 vCPUs (AMD EPYC).", "relaxation of the lowest candidates by B3LYP-D4 in C-PCM water, in PySCF, 3 runs (33 atoms): 464 to 950 s each on 16 vCPUs (AMD EPYC, Intel Xeon).", "vibrations by B3LYP-D4 in C-PCM water, in PySCF, 5 runs (33 atoms): 996 to 1,270 s each on 32 vCPUs (AMD EPYC, Intel Xeon).", "search by a learned potential (OrbMol-v2) plus a model of solvation, 3 runs (15 to 18 atoms): 148 to 634 s each on 16 vCPUs (AMD EPYC).", "relaxation of the lowest candidates by B3LYP-D4 in C-PCM water, in PySCF, 5 runs (8 to 18 atoms): 30 to 246 s each on 4 vCPUs (AMD EPYC).", "vibrations by B3LYP-D4 in C-PCM water, in PySCF, 3 runs (15 to 18 atoms): 169 to 214 s each on 16 vCPUs (AMD EPYC, Intel Xeon).", "search by a learned potential (OrbMol-v2) plus a model of solvation, 2 runs (8 to 9 atoms): 22 to 279 s each on 4 vCPUs (AMD EPYC).", "vibrations by B3LYP-D4 in C-PCM water, in PySCF, 2 runs (8 to 9 atoms): 50 to 58 s each on 4 vCPUs (AMD EPYC).", "def2-TZVPD single points in PySCF, in four functionals in SMD water, and in ωB97M-V also in C-PCM and a vacuum, 5 runs (33 atoms): 926 to 1,211 s each on 8 vCPUs (AMD EPYC, Intel Xeon).", "def2-TZVPD single points in PySCF, in four functionals in SMD water, and in ωB97M-V also in C-PCM and a vacuum, 5 runs (8 to 18 atoms): 44 to 325 s each on 4 vCPUs (AMD EPYC)."]}